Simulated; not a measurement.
{"formula": "TlFeTiS3", "space_group": "P-1", "property": "electric field gradients and quadrupole couplings", "method": {"name": "r²SCAN", "program": "dft", "known_error": "In our tests on 74 crystals, none a known magnet or with a U, 83 quadrupole couplings lay typically 10% from the measured ones, but small ones can be far off, and in four salts with nearly degenerate d orbitals Fe's Mössbauer splittings were mostly 1.6 to 3 times too large."}, "notes": ["The gradients are for atoms at rest. Vzz is the tensor's principal value of largest size. A coupling is the size of eQVzz/h, for the isotope's tabulated quadrupole moment Q (Stone, IAEA, INDC(NDS)-0833, 2021). A site's number counts its element's sites in the structure's order.", "Spin–orbit coupling is left out, which can move the gradients at and beside Tl. In our tests it moved some heavy elements' by next to nothing, and Bi's in Bi₂Se₃ by over half.", "We haven't compared a gradient at Tl1 and Tl2 with measurement, so the known error doesn't cover it.", "The gradients are those of the magnetic state, whose order, uneven filling of the orbitals or slight distortion can give a site a gradient or an asymmetry that the structure's symmetry forbids. Where it makes a site's atoms differ, the largest is given. An NQR line leaves out the hyperfine field of that order, which would split it.", "The remaining notes are on the crystal's structure and ground state.", "r²SCAN's large moments can open a gap in a chalcogenide or pnictide of Fe, Co or Ni that is really a metal, as FeSe is, though a real gap may also be over twice as wide.", "r²SCAN can choose the wrong magnetic order, or give one to a crystal that really has none."], "caution": "Some of these results are doubtful; see the notes after them.", "values": {"sites": {"Tl1": {"Vzz_1e21_V_per_m2": 8.83, "asymmetry": 0.91}, "Tl2": {"Vzz_1e21_V_per_m2": 7.97, "asymmetry": 0.99}, "Fe1": {"Vzz_1e21_V_per_m2": 3.61, "asymmetry": 0.66}, "Fe2": {"Vzz_1e21_V_per_m2": -4.12, "asymmetry": 0.5}, "Ti1": {"Vzz_1e21_V_per_m2": -2.17, "asymmetry": 0.84, "Vzz_axis": "towards a neighbouring S", "isotope": "49Ti", "quadrupole_coupling_size_MHz": 12.9, "highest_NQR_line_MHz": 2.57}, "Ti2": {"Vzz_1e21_V_per_m2": 3.29, "asymmetry": 0.1, "Vzz_axis": "at 16° to its shortest bond (to S)", "isotope": "49Ti", "quadrupole_coupling_size_MHz": 19.7, "highest_NQR_line_MHz": 4.21}, "S1": {"Vzz_1e21_V_per_m2": 1.34, "asymmetry": 0.68, "isotope": "33S", "quadrupole_coupling_size_MHz": 2.25, "highest_NQR_line_MHz": 1.21}, "S2": {"Vzz_1e21_V_per_m2": 2.07, "asymmetry": 0.26, "isotope": "33S", "quadrupole_coupling_size_MHz": 3.48, "highest_NQR_line_MHz": 1.76}, "S3": {"Vzz_1e21_V_per_m2": 1.53, "asymmetry": 0.78, "isotope": "33S", "quadrupole_coupling_size_MHz": 2.57, "highest_NQR_line_MHz": 1.41}, "S4": {"Vzz_1e21_V_per_m2": -2.15, "asymmetry": 0.53, "isotope": "33S", "quadrupole_coupling_size_MHz": 3.61, "highest_NQR_line_MHz": 1.89}, "S5": {"Vzz_1e21_V_per_m2": 1.44, "asymmetry": 0.96, "isotope": "33S", "quadrupole_coupling_size_MHz": 2.42, "highest_NQR_line_MHz": 1.38}, "S6": {"Vzz_1e21_V_per_m2": -1.31, "asymmetry": 0.42, "isotope": "33S", "quadrupole_coupling_size_MHz": 2.2, "highest_NQR_line_MHz": 1.13}}}, "structure": {"cell": {"a": 7.167, "b": 8.33, "c": 9.956, "alpha": 67.71, "beta": 69.29, "gamma": 89.83}, "sites": [["Tl", "2i", 0.0011, 0.2463, 0.2456], ["Tl", "2i", 0.4953, 0.2348, 0.2584], ["Fe", "2i", 0.1623, 0.0749, 0.8963], ["Fe", "2i", 0.3065, 0.9122, 0.1142], ["Ti", "2i", 0.043, 0.3058, 0.6634], ["Ti", "2i", 0.4345, 0.6763, 0.352], ["S", "2i", 0.0985, 0.7657, 0.0518], ["S", "2i", 0.1895, 0.8812, 0.3665], ["S", "2i", 0.1906, 0.4679, 0.3664], ["S", "2i", 0.3065, 0.5288, 0.6391], ["S", "2i", 0.3087, 0.1195, 0.6389], ["S", "2i", 0.4046, 0.2096, 0.9431]], "relaxed_in": "r²SCAN", "starting_structure": "a calculated one from the Open Quantum Materials Database"}, "ground_state": {"method": "r²SCAN", "program": "dft", "energy_above_hull_meV_per_atom": 0, "magnetic_order": "antiferromagnetic"}, "notes_on_the_results": {"notes": ["Where the asymmetry is near 1, Vzz's sign and axis say little.", "The remaining notes are on the crystal's structure and ground state.", "The crystal's relaxation began in space group P2_1/m with 12 atoms in the primitive cell, and didn't keep that symmetry.", "The ground state's band edges weren't searched for again with spin–orbit coupling, so its gap with that may be too wide."]}, "run_times": {"this_property": ["r²SCAN single point with electric field gradients (48 atoms, 48 k-points, spin-polarised): 7.7 min on 16 vCPUs (Intel Xeon)."]}}